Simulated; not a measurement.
{"formula": "Rb2GdScS4", "space_group": "P-3m1", "property": "band gap", "method": {"name": "HSE06, without phonons or spin–orbit coupling", "program": "dft", "known_error": "In our tests on 150 semiconductors to which it gave 1 to 4 eV, HSE06 missed the measured gap by 0.3 eV on average, and was up to about 1 eV too narrow in ionic ones."}, "notes": ["Whether the gap is direct is judged in the zone of the magnetic cell, which is twice as large as the crystal's primitive cell and folds its bands.", "HSE06 with spin–orbit coupling isn't set up here for magnets.", "The remaining notes are on the crystal's structure and ground state.", "r²SCAN+rVV10 can choose the wrong magnetic order, or give one to a crystal that really has none."], "values": {"band_gap_eV": 3.02, "gap_type": "direct", "least_direct_gap_eV": 3.02, "band_gap_with_spin_orbit_eV": null}, "structure": {"cell": {"a": 3.959, "c": 15.172}, "sites": [["Rb", "2d", "1/3", "2/3", 0.2561], ["Gd", "1a", 0, 0, 0], ["Sc", "1b", 0, 0, 0.5], ["S", "2d", "1/3", "2/3", 0.5889], ["S", "2d", "1/3", "2/3", 0.8984]], "relaxed_in": "r²SCAN+rVV10", "starting_structure": "a calculated one from the Open Quantum Materials Database"}, "ground_state": {"method": "r²SCAN+rVV10", "program": "dft", "energy_above_hull_meV_per_atom": 18, "band_gap_eV": 2.35, "magnetic_order": "antiferromagnetic"}, "run_times": {"this_property": ["HSE06 single point with band energies (16 atoms, 36 k-points, bands at 3 k-points, spin-polarised): 48 s on 16 vCPUs (AMD EPYC)."]}}